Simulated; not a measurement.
{"formula": "MgSnAsP", "space_group": "I2_12_12_1", "property": "electric field gradients and quadrupole couplings", "method": {"name": "r²SCAN+rVV10", "program": "dft", "known_error": "In our tests on 74 crystals, 83 quadrupole couplings of various elements lay typically 10% from the measured ones, and within 25% four times in five, though small ones can be far off."}, "notes": ["The gradients are for atoms at rest. Vzz is the tensor's principal value of largest size. A coupling is the size of eQVzz/h, for the isotope's tabulated quadrupole moment Q (Stone, IAEA, INDC(NDS)-0833, 2021).", "Spin–orbit coupling is left out, which can move the gradients at and beside Sn. In our tests it moved some heavy elements' by next to nothing, and Bi's in Bi₂Se₃ by over half.", "The remaining notes are on the crystal's structure and ground state.", "The gap in r²SCAN+rVV10 is typically 20 to 30% too narrow, by our tests."], "structure": {"cell": {"a": 5.931, "b": 6.012, "c": 11.677}, "sites": [["Mg", "4c", 0, 0.25, 0.1169], ["Sn", "4c", 0, 0.25, 0.6236], ["As", "4a", 0.7562, 0, 0.25], ["P", "4b", 0.25, 0.9916, 0]], "relaxed_in": "r²SCAN+rVV10", "starting_structure": "a calculated one from the Open Quantum Materials Database"}, "values": {"sites": {"Mg": {"Vzz_1e21_V_per_m2": -0.56, "asymmetry": 0.22, "isotope": "25Mg", "quadrupole_coupling_size_MHz": 2.7, "highest_NQR_line_MHz": 0.804}, "Sn": {"Vzz_1e21_V_per_m2": -0.82, "asymmetry": 0.42}, "As": {"Vzz_1e21_V_per_m2": -21.4, "asymmetry": 0.67, "Vzz_axis": "at 34° to its shortest bond (to Mg)", "isotope": "75As", "quadrupole_coupling_size_MHz": 161, "highest_NQR_line_MHz": 86.2}, "P": {"Vzz_1e21_V_per_m2": -8.49, "asymmetry": 0.75}}}, "ground_state": {"method": "r²SCAN+rVV10", "program": "dft", "energy_above_hull_meV_per_atom": 3, "magnetic_order": "none"}, "notes_on_the_results": {"notes": ["By Löwdin's projections, As's p orbital along the axis of Vzz holds 1.69 electrons, and the two across it 1.24 each on average. These counts move charge from anions to cations, so they compare only between sites with like neighbours, and to about 0.03 electron. They can explain a change of tens of percent in a gradient, but no smaller one."]}, "run_times": {"this_property": ["r²SCAN+rVV10 single point with electric field gradients (8 atoms, 200 k-points): 44 s on 4 vCPUs (Intel Xeon).", "r²SCAN+rVV10 single point (8 atoms, 200 k-points): 47 s on 4 vCPUs (Intel Xeon).", "Together these used 6.1 vCPU-minutes."]}}